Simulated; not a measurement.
{"defect": "a dangling bond on Si, backed by two N and one O", "passivant": "P in place of the Si", "place": "3.5 Å into the amorphous Si₂N₂O from interface 1, Si(001) under Si₂N₂O", "stack": "Si₂N₂O on Si(001)", "series": ["one dangling bond's passivants (at H178, a dangling bond on Si, backed by two N and one O) in a stack of Si₂N₂O on Si(001), by the passivant", "P in place of the Si on the dangling bonds in a stack of Si₂N₂O on Si(001)"], "model": "The clean cell has 244 atoms and is 11.5 × 11.5 Å in the plane. It repeats 18 Å of Si and 10 Å of amorphous Si₂N₂O, with no vacuum. In the plane the Si has r²SCAN's lattice constant (a = 5.444 Å). The film is one small, fully bonded network of about 2.9 g/cm³, which stands in for the glass. The channel's atoms with one, two and three bonds to O or N number 2, 6 and 1 at interface 1, and 2, 6 and 1 at interface 2. The cell is one of 48 networks that were annealed by switching bonds under a model of springs, with eight H atoms on chosen sorts of site. The learned potential PET-MAD relaxed the lowest, and r²SCAN chose among eight for a low energy, a clean gap, a small field in the channel and a usual density. The first choice broke bonds as it aged, and this is a later one. The cell was aged until 47 anneals and pushes with PET-MAD proposed nothing that r²SCAN put 0.01 eV lower. r²SCAN then relaxed its atoms and its period. A real interface has many local structures, and this is only one.", "method": "Plane-wave PAW DFT in our DFT code, with waves that fade out about a cutoff of 510 eV and end at 561, the one k-point (¼, ¼, ¼) and 0.01 eV of Gaussian smearing. The meta-GGA r²SCAN and the screened hybrid HSE06 each relaxed all the atoms, at a fixed lattice. The learned potential PET-MAD, which knows no charge, relaxed 12 starts of the bare defect and 14 with the passivant, and proposed their forms. Rough neutral single points, and then the relaxed states' orbitals, suggested which charges could be stable with the Fermi level between about -1.6 and 2.7 eV on HSE06's scale below. No charge past ±4 was tried, nor past ±2 in a cell that differs from the clean one only by an O atom or an added H. r²SCAN relaxed the likeliest forms, and any that were built by rule, with the charge +1, 0 or −1 when bare and +1, 0 or −2 with the passivant. HSE06 relaxed the lowest of them, and further starts. Each charge's lowest state was then solved again with a free spin and a search for lower electronic states. A charge counts only if it stays at the defect, and its periodic images are removed by this study's own solution of Komsa and Pasquarello's model for layered dielectrics. The single points are only of the charges that HSE06 holds. So small a cell can't show a shallow level. A layer's band edges are calculated apart, in the same functional on a k-mesh, and lined up by the potential at its inner atoms. They are the bulk material's, and lack a thin layer's confinement, though a monolayer's are those of the lone sheet. A crystal's have r²SCAN's shift from spin–orbit coupling, which nothing else has, and a glass's lie in the tails of its bands. No energy has vibrations or temperature.", "known_errors": "Against 10 measured activation energies of H₂'s reaction with dangling bonds and of the H's loss, with zero-point terms, HSE06 was 0.35 eV off on average (16% of their size). That missed our marks, but beat predicting no change between like cases. The others' mean misses were: HISS 0.36 eV (17%), r²SCAN 0.39 eV (18%). At the Si and Ge of a channel, its barriers counted from H₂ in the gas were on average 0.33 eV too low (21%), and its energies to free an H atom 0.48 eV too high (18%). Some of the measured barriers count from H₂ dissolved in the oxide, which could move that first error by 0.1 eV (6%) either way. Those are all in Si, SiGe, SiC or SiO₂, and no other material's, passivant's or step's energy was checked. r²SCAN's anharmonic X–H stretches were on average 2.6% from 12 measured ones, some of them on free surfaces. That failed our check, as it did no better between like cases than predicting no change. Against 10 measured levels of dangling bonds at Si and SiC under SiO₂, HSE06 was 0.58 eV off on average (28% of the gap). That failed our check, as it did no better between like cases than predicting no change. On Si its +1/0 levels were on average 0.31 eV too low (28%), and its 0/−1 levels 0.13 eV too high (12%). On SiC those of a C adatom over a second-layer C, which may not be the measured centre, were 2.01 eV too high (62%). Against 46 measured levels of main-group defects in bulk crystals, placed in the middle of such stacks' channels, HSE06 gave a value for 43, and was 0.13 eV off on average (7% of the gap). That missed our marks, but beat predicting no change between like cases. Against 24 measured levels of transition metals placed likewise, HSE06 was 0.18 eV off on average (13% of the gap). That passed our check. Against 9 measured levels in insulators, which are less surely assigned, HSE06 gave a value for 7, and was 0.54 eV off on average (8% of the insulator's calculated gap), mostly too low. That missed our marks, but beat predicting no change between like cases. Against 36 measured valence offsets at insulators, HSE06 was 0.73 eV off on average (36% of their size), mostly too low. That missed our marks, but beat predicting no change between like cases. HSE06's isotropic hyperfine couplings were a median of 22% from 9 measured ones. That missed our marks, but beat predicting no change between like cases. A 4×4 k-mesh moved r²SCAN's formation energies of seven defects by up to 0.03 eV (about 1%) in a stack on Si that is 12 Å wide, and a Si vacancy's by 0.18 eV (about 5%) in one of 11 Å. The search for forms had one round unless the method says two, and it can miss a lower one, above all in a glass. After one round, a harder search put some charge over 0.1 eV lower in r²SCAN in 18 of 70 random defects, by 0.55 eV on average (19% of those formation energies) and up to 1.3. After two, a third round did so in 8 of 50 others, by 0.47 eV on average (23% of those formation energies) and up to 1.0. A state with fewer than two unpaired electrons had our DFT code's light search for lower electronic states, and its standard one lowered none of 180 such states. In 139 defects, VASP's r²SCAN levels on the same structures differed by 0.02 eV on average (0.8% of the first layer's HSE06 gap). In 73 cases drawn at random, a wider search from another seed found a passivated form over 0.1 eV lower in r²SCAN for 21, by up to 3.44 eV (74% of its binding energy). In 69 cases, VASP's r²SCAN binding energy on the same structures differed by 0.03 eV on average (0.5%).", "notes": ["Bare: The defect may have further levels in its own layer's wider gap, since a charge whose orbital lies in the bands of Si can't be kept on it here.", "Bare: At a level outside the gap of Si, one of the two charges would in time give its carrier to those bands. It stays at the defect here, since this thin cell's gap is wider or its own atoms hold it.", "With the passivant: Other charges were tried only in r²SCAN, which gave none that HSE06 took up. This cell can't show a shallow level.", "With the passivant: The defect may have further levels in its own layer's wider gap, since a charge whose orbital lies in the bands of Si can't be kept on it here."], "conventions": "Edges, levels and orbitals count from each functional's own valence edge of Si, where that layer comes nearest to the bare defect. A built-in field makes that edge vary with depth, which moves any energy that changes the charge. A binding energy is what it takes to remove the passivant, and a reaction energy is negative where passivation gives energy off. A solid element has its r²SCAN structure, a dense k-mesh, and no spin unless it's Cr, Mn, Fe, Co or Ni. An energy at an edge or at mid-gap has the Fermi level there in Si, and each defect in its lowest held charge. Atoms keep their numbers in the clean stack, added ones follow those, and z runs across the layers. Each near atom is at its periodic image nearest the defect, so a bond may cross the cell's edge. An IAO charge is an atom's charge in our DFT code's intrinsic atomic orbitals.", "band_edges_eV": {"HSE06": {"Si": {"valence": 0.0, "conduction": 1.13}, "amorphous Si₂N₂O": {"valence": -1.62, "conduction": 3.38}}, "HISS": {"Si": {"valence": 0.0, "conduction": 1.41}, "amorphous Si₂N₂O": {"valence": -1.92, "conduction": 3.96}}, "TASK": {"Si": {"valence": 0.0, "conduction": 1.0}, "amorphous Si₂N₂O": {"valence": -1.51, "conduction": 3.79}}, "r²SCAN": {"Si": {"valence": 0.0, "conduction": 0.76}, "amorphous Si₂N₂O": {"valence": -1.26, "conduction": 2.81}}, "G₀W₀ from HSE06, in the bulk crystal, on HSE06's scale, with no like correction to the defect's levels": {"known_error": "G₀W₀'s edges aren't shown to be better than the hybrids'. It has no vertex terms or vibrations, its gap of Si is 1.41 eV, or 26% over the 1.12 measured at room temperature, and a start from r²SCAN made seven crystals' gaps 6 to 15% narrower.", "Si": {"valence": -0.55, "conduction": 0.86}}}, "reaction_energy_at_mid-gap_eV": {"exchanging atoms with black P and Si": {"HSE06": 0.09, "HISS": 0.15, "r²SCAN": 0.29}}, "effect on the gap of Si": {"bare, it is neutral across the gap; with the passivant, it is neutral across the gap": ["HSE06", "HISS", "r²SCAN"]}, "lowest_held_charges_as_the_Fermi_level_rises_through_that_gap": {"bare": {"HSE06": ["0"], "HISS": ["0"], "TASK": ["0"], "r²SCAN": ["0"]}, "passivated": {"HSE06": ["0"], "HISS": ["0"], "r²SCAN": ["0"]}}, "charge_transition_levels_eV": {"bare": {"+1/0": {"HSE06": -0.45, "HISS": -0.35, "TASK": -0.82, "r²SCAN": -0.82}, "0/−1": {"HSE06": 1.35, "HISS": 1.69, "TASK": 1.37, "r²SCAN": 1.11}}, "passivated": "No deep level was found."}, "agreement_of_the_functionals": {"all_give_the_reaction_with_the_elements_one_sign": true, "all_give_one_effect_on_the_gap": true}, "bare_at_mid-gap_in_HSE06": [{"charge": "0", "net_spin_moment_mu_B": 1, "atoms": [{"atom": "Si177", "bonds_angstrom": {"O224": 1.637, "N145": 1.75, "N136": 1.755}, "bond_angles_degrees": [100.0, 107.4, 108.0], "iao_charge": 1.19, "iao_charge_in_the_clean_stack": 1.35}], "largest_move_of_a_host_atom_angstrom": {"within 5 Å": 0.07, "beyond": 0.03}, "hirshfeld_spins": {"Si177": 0.64}, "hyperfine_couplings_MHz": [{"atom": "Si177", "isotope": "Si-29", "isotropic": -1067.2, "principal_values": [-1197.0, -1002.7, -1001.9]}, {"atom": "O224", "isotope": "O-17", "isotropic": -56.1, "principal_values": [-70.9, -49.3, -48.1]}, {"atom": "N145", "isotope": "N-14", "isotropic": 35.4, "principal_values": [31.0, 31.5, 43.9]}, {"atom": "N136", "isotope": "N-14", "isotropic": 29.9, "principal_values": [26.9, 27.2, 35.4]}], "localised_orbitals": [{"eV": -1.05, "spin": "up", "filling": 1.0, "share_on_the_near_atoms": 0.43, "largest_shares": {"Si177": 0.25, "N145": 0.05}}, {"eV": 2.13, "spin": "down", "filling": 0.0, "share_on_the_near_atoms": 0.7, "largest_shares": {"Si177": 0.43}}], "included_correction_for_periodic_images_eV": 0.0}], "passivated_in_HSE06": [{"charge": "0", "net_spin_moment_mu_B": 0, "atoms": [{"atom": "P245", "bonds_angstrom": {"O224": 1.616, "N136": 1.739, "N145": 1.754}, "bond_angles_degrees": [95.9, 100.7, 101.6], "iao_charge": 1.1}], "new_bonds_angstrom": {"N136–P245": 1.74, "N145–P245": 1.75, "O224–P245": 1.62}, "largest_move_of_a_host_atom_angstrom": {"within 5 Å": 0.08, "beyond": 0.03}, "included_correction_for_periodic_images_eV": 0.0, "near_atoms_angstrom": {"P245": [0.0, 0.0, 0.0], "O224": [1.61, 0.1, 0.03], "N136": [-0.12, -0.37, -1.7], "N145": [-0.27, -1.59, 0.7], "Si184": [-1.72, -0.1, -2.19], "Si196": [2.46, -1.31, -0.15], "O220": [-2.68, -0.25, -0.88], "H168": [-2.34, -0.78, 1.64], "Si190": [0.49, -1.92, -2.23], "O239": [1.77, -2.22, -1.3], "Si182": [-0.86, -3.02, -0.15], "Si197": [0.78, -2.64, 1.67], "N148": [2.39, -1.93, 1.48], "O230": [-0.43, 2.68, 2.12], "N165": [-0.86, -2.89, -1.86], "N163": [1.5, 1.0, 3.3], "H119": [1.64, 0.01, -3.44]}}], "charges_tried_and_not_held_with_the_passivant": {"r²SCAN": {"+1": "a hole lay in the stack's own filled states, wholly or in part", "−2": "an electron lay in the stack's own empty states, wholly or in part"}}, "run_times": ["r²SCAN relaxation in our DFT code, 8 runs (243 to 244 atoms): 43 to 255 s each on 16 vCPUs (AMD EPYC).", "search of the defect's forms with the learned potential PET-MAD, 2 runs (243 atoms): 141 to 322 s each on 16 vCPUs (AMD EPYC, Intel Xeon).", "r²SCAN single point with a search for lower states in our DFT code, 4 runs (243 to 244 atoms): 87 to 236 s each on 16 vCPUs (AMD EPYC).", "r²SCAN rough single points on the proposed forms in our DFT code, 4 runs (243 atoms): 21 to 177 s each on 16 vCPUs (AMD EPYC, Intel Xeon).", "HSE06 relaxation in our DFT code (244 atoms): 251 s on 16 vCPUs (AMD EPYC).", "HSE06 single point with a search for lower states in our DFT code (244 atoms): 364 s on 32 vCPUs (AMD EPYC).", "HSE06 relaxation in our DFT code, 3 runs (243 atoms): 14 to 20 s each on one H200.", "HSE06 single point with a search for lower states in our DFT code, 3 runs (243 atoms): 28 to 40 s each on one H200.", "HISS single point with a search for lower states in our DFT code, 3 runs (243 atoms): 45 to 48 s each on one H200.", "HISS single point with a search for lower states in our DFT code (244 atoms): 365 s on 32 vCPUs (AMD EPYC).", "TASK single point with a search for lower states in our DFT code, 4 runs (243 to 244 atoms): 93 to 298 s each on 16 vCPUs (AMD EPYC).", "r²SCAN relaxation in our DFT code, 4 runs (243 atoms): 12 to 33 s each on one H100.", "r²SCAN single point with a search for lower states in our DFT code (243 atoms): 21 s on one H100.", "HSE06 relaxation in our DFT code (243 atoms): 16 s on one H100.", "HSE06 single point with a search for lower states in our DFT code (243 atoms): 36 s on one H100.", "HISS single point with a search for lower states in our DFT code (243 atoms): 63 s on one H100."]}